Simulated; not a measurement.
{"formula": "Mg3TeSe2", "space_group": "Cc", "property": "vacancy", "of": {"defect": "Te vacancy", "charge": 0}, "method": {"name": "r²SCAN+rVV10 supercell, relaxed in a fixed cell", "program": "dft", "known_error": "In 25 pure metals the vacancy's energy was 0.3 eV from the measured one on average and up to 1.1 eV off, and five vacancies other than O's in compounds with a gap were 0.2 to 1.1 eV too low; no alloy or metallic compound was checked, and of magnetic compounds only two oxides, whose O vacancies were 0.3 and 0.9 eV too high."}, "notes": ["It is in a supercell of 60 atoms that repeats every 12.2 Å.", "In the compound the chemical potential of Te is at most its element's, and wherever it is lower, the vacancy costs less by as much.", "Only the neutral defect was calculated, though in a crystal with a gap a charged one may cost less.", "The values leave out spin–orbit coupling.", "The remaining notes are on the crystal's structure and ground state.", "The gap in r²SCAN+rVV10 is typically 20 to 30% too narrow, by our tests.", "With spin–orbit coupling a gap in r²SCAN+rVV10 is usually too narrow, so it needn't be nearer the real one than the gap without."], "structure": {"cell": {"a": 7.461, "b": 12.939, "c": 7.452, "beta": 109.3}, "sites": [["Mg", "4a", 0, 0.0824, 0], ["Mg", "4a", 0.0262, 0.239, 0.5018], ["Mg", "4a", 0.031, 0.4057, 0.0222], ["Te", "4a", 0.3934, 0.086, 0.1308], ["Se", "4a", 0.3928, 0.2544, 0.6339], ["Se", "4a", 0.3947, 0.4175, 0.1332]], "relaxed_in": "r²SCAN+rVV10", "starting_structure": "a calculated one from the Alexandria database"}, "values": {"formation_energy_with_its_atom_put_in_its_element_eV": 3.86, "the_same_with_no_atom_moved_eV": 4.48, "element_as": "trigonal Te (space group P3_121)", "change_of_net_moment_muB": 0.0}, "ground_state": {"method": "r²SCAN+rVV10", "program": "dft", "energy_above_hull_meV_per_atom": 27, "magnetic_order": "none"}, "notes_on_the_results": {"notes": ["Relaxing moves the nearest atoms: 4 Mg by 0.37 to 0.50 Å inwards.", "The crystal's gap in r²SCAN+rVV10 is 2.95 eV, and the vacancy leaves 2.0 electrons in it, about 0.8 eV above the valence band.", "A learned potential (PET-OMat) gave DFT its first guess, and found no other low minimum by pushing the atoms around this vacancy. From the undistorted crystal, DFT reached the same energy."]}, "run_times": {"this_property": ["The learned potential PET-OMat, relaxations of a supercell with a vacancy (59 atoms, 1 defect position): 43 s on 16 vCPUs (AMD EPYC).", "r²SCAN+rVV10 relaxation in a fixed cell, 3 runs (6 k-points): from 35 s (60 atoms, 4 steps) to 3.0 min (59 atoms, 6 steps) on 16 vCPUs, summing to 4.4 min.", "r²SCAN+rVV10 single point, 6 runs (59 atoms): from 24 s (6 k-points) to 99 s (12 k-points) on 16 vCPUs (Intel Xeon), summing to 7.4 min.", "r²SCAN+rVV10 single point, 2 runs (12 atoms): 8 s (30 k-points) and 23 s (60 k-points) on 4 vCPUs.", "Together these used 3.4 vCPU-hours.", "Its runs, timed or not, include those on the perfect crystal, but not any shared ones behind its element's energy."]}}